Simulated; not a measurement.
{"formula": "ZnGaAsS", "space_group": "R3m", "property": "self-trapping of a carrier as a small polaron", "of": {"carrier": "hole"}, "method": {"name": "r²SCAN supercell at one k-point, searched from several distortions in PBEsol, with the carrier's self-interaction avoided by taking its energy from an orbital of the distorted, neutral cell and its forces from a run with a twentieth of it", "program": "VASP 6.6.1, with our DFT code for the permittivities", "known_error": "In 34 cases in oxides and halides, of which only three were free holes, it agreed with measurement on whether a carrier traps itself."}, "notes": ["A starting distortion around a single atom was calculated for As, Ga and S, and for no other element.", "The remaining notes are on the crystal's structure and ground state.", "The gap in r²SCAN is typically 20 to 30% too narrow, by our tests."], "values": {"trapping_energy_eV": 0.0}, "structure": {"cell": {"a": 3.922, "c": 19.163}, "sites": [["Zn", "3a", 0, 0, 0], ["Ga", "3a", 0, 0, 0.4974], ["As", "3a", 0, 0, 0.8732], ["S", "3a", 0, 0, 0.3748]], "relaxed_in": "r²SCAN", "starting_structure": "a calculated one, made by putting other elements into a structure from the Materials Project or the Crystallography Open Database and relaxing it with the learned potential PET-OMat"}, "ground_state": {"method": "r²SCAN", "program": "our DFT code", "energy_above_hull_meV_per_atom": 40, "magnetic_order": "none"}, "notes_on_the_results": {"notes": ["The supercell has 48 atoms, and its images lie 10.4 Å apart. In that cell, at one mean-value k-point, away from Γ, VASP relaxed four starting distortions with PBEsol, in which none bound the hole, and then the likeliest of them with r²SCAN. In r²SCAN, at that k-point, the undistorted cell's highest filled orbital is 55% on As, 24% on Ga, 15% on S and 6% on Zn, counting only what lies within spheres about the atoms.", "No self-trapped hole was found. From the likeliest starting structure it spread too far to count as localised in both functionals, even when the forces that it exerts on the atoms were artificially increased. So the trapping energy is given as 0. A large polaron, wider than the cell, isn't ruled out."]}, "run_times": {"this_property": ["Our DFT code, r²SCAN single point (4 atoms, 108 k-points): 7 s on 4 vCPUs (Intel Xeon).", "Our DFT code, r²SCAN DFPT Γ-point phonons, permittivity and Born charges with their ground state (4 atoms, 256 k-points, 864-point k-mesh for the density and further k-points of its own for the field's response): 91 s on 4 vCPUs (AMD EPYC)."]}}